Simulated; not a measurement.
{"formula": "Ba4AuI2Br", "space_group": "P2/m", "property": "electric field gradients and quadrupole couplings", "method": {"name": "r²SCAN+rVV10", "program": "dft", "known_error": "These runs use the DFT code's usual PAW data, as the ground state did."}, "notes": ["The gradients are for atoms at rest. Vzz is the tensor's principal value of largest size. A coupling is the size of eQVzz/h, for the isotope's tabulated quadrupole moment Q (Stone, IAEA, INDC(NDS)-0833, 2021). A site's number counts its element's sites in the structure's order.", "Spin–orbit coupling is left out, which can move the gradients at and beside Au and I. In our tests it moved some heavy elements' by next to nothing, and Bi's in Bi₂Se₃ by over half.", "The gradients are those of the magnetic state, whose order, uneven filling of the orbitals or slight distortion can give a site a gradient or an asymmetry that the structure's symmetry forbids. Where it makes a site's atoms differ, the largest is given. An NQR line leaves out the hyperfine field of that order, which would split it.", "The remaining notes are on the crystal's structure and ground state.", "Without a U, r²SCAN+rVV10 can turn an insulating oxide or halide with moments into a metal.", "r²SCAN+rVV10 can give a metal moments that are too large, or that the real one lacks, and can choose the wrong order."], "caution": "Some of these results are doubtful; see the notes after them.", "values": {"sites": {"Ba1": {"Vzz_1e21_V_per_m2": -5.5, "asymmetry": 0.27, "isotope": "137Ba", "quadrupole_coupling_size_MHz": 31.4, "highest_NQR_line_MHz": 15.9}, "Ba2": {"Vzz_1e21_V_per_m2": 4.75, "asymmetry": 0.39, "isotope": "137Ba", "quadrupole_coupling_size_MHz": 27.1, "highest_NQR_line_MHz": 13.9}, "Au": {"Vzz_1e21_V_per_m2": -3.25, "asymmetry": 0.95, "Vzz_axis": "towards a neighbouring Ba", "isotope": "197Au", "quadrupole_coupling_size_MHz": 43.0, "highest_NQR_line_MHz": 24.5}, "I1": {"Vzz_1e21_V_per_m2": 4.1, "asymmetry": 0.77, "isotope": "127I", "quadrupole_coupling_size_MHz": 68.1, "highest_NQR_line_MHz": 18.7}, "I2": {"Vzz_1e21_V_per_m2": 4.65, "asymmetry": 0.53, "isotope": "127I", "quadrupole_coupling_size_MHz": 77.3, "highest_NQR_line_MHz": 22.1}, "Br": {"Vzz_1e21_V_per_m2": -3.01, "asymmetry": 0.2, "isotope": "79Br", "quadrupole_coupling_size_MHz": 22.5, "highest_NQR_line_MHz": 11.3}}}, "structure": {"cell": {"a": 8.333, "b": 4.682, "c": 8.698, "beta": 107.68}, "sites": [["Ba", "2m", 0.246, 0, 0.7747], ["Ba", "2n", 0.226, 0.5, 0.216], ["Au", "1a", 0, 0, 0], ["I", "1f", 0, 0.5, 0.5], ["I", "1g", 0.5, 0, 0.5], ["Br", "1e", 0.5, 0.5, 0]], "relaxed_in": "r²SCAN+rVV10", "starting_structure": "a calculated one from the Alexandria database"}, "ground_state": {"method": "r²SCAN+rVV10", "program": "dft", "energy_above_hull_meV_per_atom": 28, "magnetic_order": "antiferromagnetic"}, "notes_on_the_results": {"notes": ["By Löwdin's projections in the DFT code, Au's d orbitals hold 9.64 electrons, and dxy + dx²−y² − (dxz + dyz)/2 − dz² is +0.01, with z along the axis of Vzz. These counts move charge from anions to cations, so they compare only between sites with like neighbours, and to about 0.03 electron. A positive imbalance makes Vzz more positive, but uneven p orbitals, which aren't counted, often outweigh it.", "The gradient at Au is less sure than the known error says. Those of linear gold(I) were 11 to 38% too small, and those of square-planar gold(III) up to 1.9 mm/s off, most of all where the measured one is near zero.", "At Ba1, Ba2, I1, I2 and Br, a coarser mesh of k-points may change the gradient by up to a quarter, or by 0.04 × 10²¹ V/m² where it is small.", "Where the asymmetry is near 1, Vzz's sign and axis say little."]}, "run_times": {"this_property": ["r²SCAN+rVV10 single point with electric field gradients (16 atoms, 336 k-points, spin-polarised): 1.8 min on 16 vCPUs (Intel Xeon).", "r²SCAN+rVV10 single point with electric field gradients on a coarser k-mesh as a check (16 atoms, 135 k-points, spin-polarised): 78 s on 16 vCPUs (Intel Xeon).", "r²SCAN+rVV10 single point (16 atoms, 135 k-points, spin-polarised): 91 s on 16 vCPUs (Intel Xeon).", "Together these used 74 vCPU-minutes."]}}